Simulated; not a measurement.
{"formula": "BaPdCuP2", "space_group": "I-4m2", "property": "optical response and colour of a metal", "method": {"name": "r²SCAN", "program": "dft", "known_error": "In our tests on 21 metals, its reflectance near 633 nm missed the measured one by 4 percentage points in the median, but by 19 to 28 in copper, TiN and AuAl₂, and in an earlier test by 38 in VN."}, "notes": ["The spectrum is that of independent particles, without local fields or spin–orbit coupling. The free electrons' damping isn't calculated, but taken as 0.1 eV. The transitions between bands are smeared by 0.1 eV, and their lifetimes, which would smooth peaks and dips, are left out.", "A reflectance is a flat surface's at normal incidence, and the colour is that of its mirror reflection in daylight. They and ε are means over polarisations. The film is free-standing and has that mean ε, and the sunlight is AM1.5G. The sphere is far smaller than the wavelength, and a value for a range is a mean over photon energy. The dip is the lowest clear local minimum from 390 to 750 nm, and its place is only rough.", "r²SCAN puts the filled d bands of Cu too high, so any transitions from them begin too low, in a true metal by some tenths of an eV.", "The lowest plasmon is taken as the first energy at which ε₁ rises through zero with an ε₂ under 2, or under 5 if that zero is sharp. The strongest peak of energy loss can lie far higher. Over 8 eV ε₁ often grazes zero, so the plasmon can be many eV wide, and another zero could have counted. Its energy hasn't been tested against measurement."], "structure": {"cell": {"a": 4.328, "c": 9.898}, "sites": [["Ba", "2a", 0, 0, 0], ["Pd", "2c", 0, 0.5, 0.25], ["Cu", "2d", 0, 0.5, 0.75], ["P", "4e", 0, 0, 0.3793]], "relaxed_in": "r²SCAN", "starting_structure": "a calculated one from the Alexandria database"}, "values": {"unscreened_plasma_energy_of_free_electrons_eV": 4.07, "least_unscreened_plasma_energy_over_polarisations_eV": 4.0, "polarisation_of_plasmon_and_onset": "none, as they are those of the mean ε", "lowest_plasmon_eV": 13.92, "interband_onset_eV": null, "reflectance_percent": {"450 nm": 42, "550 nm": 40, "633 nm": 41, "650 nm": 41}, "permittivity_at_633_nm": {"ε1": 0.69, "ε2": 11}, "dip_in_reflectance": {"wavelength_nm": 580, "reflectance_percent": 40}, "interband_ε2": {"0.5 eV": 17, "0.75 eV": 9.2, "1 eV": 6.3, "1.25 eV": 11, "1.5 eV": 20, "2 eV": 10, "3 eV": 8.5, "5 eV": 8.2}, "colour_CIELAB": {"L*": 70, "a*": 0, "b*": -2, "C*": 2}, "sunlight_absorbed_by_an_opaque_piece_percent": 55, "daylight_through_a_10_nm_film_percent": 41, "width_of_hyperbolic_range_eV": 0.0, "absorption_of_a_small_sphere_in_water_um2_per_um3": {"400 to 700 nm": 17, "700 to 1350 nm": 9.0}, "mean_interband_ε2_from_800_to_2500_nm": 12}, "ground_state": {"method": "r²SCAN", "program": "dft", "energy_above_hull_meV_per_atom": 89, "magnetic_order": "none"}, "notes_on_the_results": {"notes": ["The free electrons' plasma energy is 4.07 eV (4.0 across c and 4.2 along c). The mean ε₁ first rises through zero at 1.01 eV, but with an ε₂ of 7.9 that is too damped to count as a plasmon. The lowest zero that is sharp, or has little loss, is the plasmon at 13.92 eV. By axis, the lowest plasmons are: none under 8 eV (a zero at 1.12 eV is too damped) across c and 3.39 eV (a zero at 0.81 eV is too damped) along c.", "Up to 8 eV, the mean ε₂ of the transitions between bands has 5 peaks, of which the lowest in energy and the most prominent are 18 at 0.5 eV, 19 at 1.5 eV, 12 at 2.6 eV and 8.7 at 4.5 eV. It is already over 1 at 0.3 eV, the lowest energy that is looked at, so no onset is given. A clear window, in which it stays under 1 just above the plasmon, is looked for only where the plasmon lies under 5 eV.", "At 633 nm, by axis, ε is 5.2 + 7.0i across c and −8.2 + 20i along c. Depending on the polarisation, it reflects 30% across c and 63% along c, a contrast of 33 points.", "Between 0.5 and 5 eV, a small sphere of it in water absorbs with its most prominent peak at 1.05 eV, where its cross-section for each volume is 17 μm² per μm³ and ε is −3.1 + 4.8i for the polarisation that absorbs most. By 5 eV that cross-section has risen further, to 45. The sphere's plasmon needs ε₁ near −3.5 and a small ε₂.", "From 1.57 eV to 3.38 eV, ε₁ is negative for one polarisation and positive for another, and that is the widest of several such stretches. But to count as hyperbolic it has to be larger in size than ε₂ in both, and no such range is 0.05 eV wide. Within that stretch it comes nearest at 3.14 eV, where ε is 3.8 + 7.9i across c and −2.9 + 5.9i along c."]}, "run_times": {"this_property": ["r²SCAN single point with independent-particle optics (5 atoms, 600 k-points, 67 bands, k·p interpolation between the k-points): 39 s on 4 vCPUs (AMD EPYC)."]}}